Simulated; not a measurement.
{"formula": "C18H12Lu2O14", "space_group": "P-1", "property": "surface energy and band edges", "of": {"face": "(1 0 1)", "terminations": ["H, with H (out of C2H) at 0.10 Å, O at 0.27 Å, Lu at 0.43 Å, O at 0.54 Å and H at 1.00 Å beneath it as cut", "2 H, with 2 C (out of C2H) at 0.63 Å and O at 1.18 Å beneath it as cut"]}, "method": {"name": "r²SCAN+rVV10 on a slab", "program": "dft"}, "notes": ["The cut isn't flat, but goes round some atoms.", "The cut breaks 5.4 Lu–O (2.18 to 2.32 Å) bonds per nm², besides 1.3 H···O (1.70 Å) hydrogen bonds, for the two new faces together.", "The slab's two sides differ, so its energy and stress are their means, and any pair of numbers is in the order of the terminations.", "The slab is bare and stoichiometric. A learned potential (PET-OMat) chose its cut.", "The remaining notes are on the crystal's structure and ground state.", "The gap in r²SCAN+rVV10 is typically 20 to 30% too narrow, by our tests."], "caution": "Some of these results are doubtful; see the notes after them.", "values": {"mean_surface_energy_J_per_m2": null, "ionisation_energy_eV": null, "electron_affinity_eV": null}, "structure": {"cell": {"a": 6.957, "b": 7.426, "c": 10.077, "alpha": 74.88, "beta": 71.67, "gamma": 87.99}, "sites": [["Lu", "2i", 0.1886, 0.2836, 0.4863], ["H", "2i", 0.228, 0.4101, 0.1489], ["H", "2i", 0.182, 0.8046, 0.0889], ["H", "2i", 0.3398, 0.3887, 0.8959], ["H", "2i", 0.276, 0.6606, 0.332], ["H", "2i", 0.4314, 0.8085, 0.8497], ["H", "2i", 0.4937, 0.5859, 0.333], ["C", "2i", 0.0639, 0.4905, 0.8565], ["C", "2i", 0.126, 0.4659, 0.7077], ["C", "2i", 0.1281, 0.4477, 0.0839], ["C", "2i", 0.1913, 0.4373, 0.9415], ["C", "2i", 0.212, 0.9886, 0.2794], ["C", "2i", 0.3222, 0.8888, 0.0496], ["C", "2i", 0.3602, 0.997, 0.1339], ["C", "2i", 0.4176, 0.9285, 0.5575], ["C", "2i", 0.4613, 0.8909, 0.9161], ["O", "2i", 0.0317, 0.5374, 0.6193], ["O", "2i", 0.1117, 0.8344, 0.3485], ["O", "2i", 0.198, 0.1291, 0.3273], ["O", "2i", 0.2471, 0.9887, 0.6062], ["O", "2i", 0.2672, 0.357, 0.6723], ["O", "2i", 0.3583, 0.5502, 0.3346], ["O", "2i", 0.4707, 0.7638, 0.5921]], "relaxed_in": "r²SCAN+rVV10", "starting_structure": "a measured one from the Crystallography Open Database", "slab": {"atoms": 138, "thickness_A": 19.2, "surface_cell": {"a": 7.43, "b": 10.29, "gamma": 76.6}}}, "ground_state": {"method": "r²SCAN+rVV10", "program": "dft", "energy_above_hull_meV_per_atom": 130, "magnetic_order": "none"}, "notes_on_the_results": {"notes": ["As cut, the slab has an electric field inside, from a polar cut or from charge that passes between its sides, and it wasn't relaxed. Another termination of this face needn't have one. Such a field tilts a slab's levels, and makes its energy depend on its thickness. So its figures are unreliable, and none is given as a value."], "on_the_method": {"known_error": "None applies, since it gives no value."}}, "run_times": {"this_property": ["The learned potential PET-OMat, first guess at the structure, which DFT may not use (46 atoms): 16 s on 4 vCPUs (Intel Xeon).", "The learned potential PET-OMat, screening and relaxations of candidate slabs, 8 runs: from 11 s (at most 128 atoms) to 30 min (at most 200 atoms, 8 faces) on 16 vCPUs (AMD EPYC), summing to 84 min.", "r²SCAN+rVV10 relaxation in a fixed cell, 2 runs (4 k-points, cell with vacuum): 1.7 min (138 atoms, 16 steps) and 2.1 min (230 atoms, 11 steps) on 16 vCPUs (AMD EPYC).", "r²SCAN+rVV10 single point, 20 runs: from 6 s (46 atoms, 24 k-points) to 20 min (230 atoms, 36 k-points, cell with vacuum) on 16 vCPUs, summing to 58 min.", "r²SCAN+rVV10 single point with band energies, 3 runs: from 6 s (46 atoms, 12 k-points, bands at 1 k-point) to 3.2 min (230 atoms, 6 k-points, bands at 14 k-points, cell with vacuum) on 16 vCPUs (AMD EPYC), summing to 3.4 min.", "HSE06 single point with band energies (46 atoms, 12 k-points, bands at 3 k-points): 63 s on 16 vCPUs (Intel Xeon).", "HSE06 single point (138 atoms, 4 k-points, cell with vacuum): 2.8 min on 16 vCPUs (AMD EPYC).", "Together these used 41 vCPU-hours.", "These runs were for 5 cuts of its faces together."]}}